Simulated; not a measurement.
{"formula": "CaO", "space_group": "Fm-3m", "property": "point defect", "of": {"defect": "La on Ca's site"}, "method": {"name": "HSE06 supercell at one k-point, with the atoms held where r²SCAN left them after a search in PBEsol, and corrected for its size", "program": "VASP 6.6.1, with our DFT code for the band gap and the permittivities, and pydefect 0.10.1 for the correction", "known_error": "Twenty donors' levels were 0.13 eV from measured ones on average, but the eight deeper than 0.1 eV were 0.3 off and the worst 1.2."}, "notes": ["Where La has a partly filled d or f shell, its levels are less sure, since its structures and spins are r²SCAN's, and a hybrid too can misplace such a shell.", "Only the nearest neighbours are listed, so longer bonds may be left out.", "The remaining notes are on the crystal's structure and ground state.", "The gap in r²SCAN is typically 20 to 30% too narrow, by our tests."], "caution": "Some of these results are doubtful; see the notes after them.", "structure": {"cell": {"a": 4.795}, "sites": [["Ca", "4a", 0, 0, 0], ["O", "4b", 0.5, 0.5, 0.5]], "relaxed_in": "r²SCAN", "starting_structure": "a measured one from the Crystallography Open Database"}, "values": {"host_band_gap_eV": 5.31, "stable_charges": [1, 0], "transition_levels": [{"charges": "+1/0", "above_valence_band_eV": null, "below_conduction_band_eV": null}]}, "ground_state": {"method": "r²SCAN", "program": "our DFT code", "energy_above_hull_meV_per_atom": 0, "magnetic_order": "none"}, "notes_on_the_results": {"notes": ["Charges from +1 to −3 were calculated, in a supercell of 54 atoms whose images lie 10.2 Å apart. There, at one mean-value k-point, away from Γ, VASP relaxed 16 defect structures with PBEsol, and then, with r²SCAN, the best at each charge that the defect held. A relaxation stops, often at its first step in the second functional, once it is predicted to gain under 4 meV more in the first or 8 meV in the second, and that gain is counted. One that runs out of steps may have up to 50 meV left. The size correction (after Kumagai and Oba) uses a static permittivity of 14.0.", "VASP then ran HSE06 on four of the defect's structures and on the perfect cell, with the atoms held. Those are the states that were stable in r²SCAN or might become so, and the hybrid hasn't tested any other charge. The valence-band top is the perfect cell's highest level, moved by r²SCAN's step from its k-point to the true top, and the gap of 5.3 eV is HSE06's by our DFT code.", "A carrier is widely spread in the hybrid. In so small a cell its exchange with itself and the size correction then make its level too deep, so that isn't settled.", "As the Fermi level rises through the gap, the defect's charge goes from +1 to 0. (+1/0) isn't settled, and came out 5.19 eV above the valence-band top and 0.12 eV below the conduction-band bottom. No negative state was found to be stable in the gap (though the crossing (0/−1) lies only 0.18 eV inside the conduction band).", "Counting from the valence-band top, the study from r²SCAN's energies, in the same gap, has (+1/0) shallow, about 0.039 eV from the conduction-band bottom by a hydrogen-like model.", "At a charge of +1, it has 6 O at 2.41 Å, where Ca had 6 O at 2.40 Å. At a charge of 0, with one unpaired electron, it has 6 O at 2.41 to 2.43 Å, where Ca had 6 O at 2.40 Å.", "At a charge of 0 a carrier has a wide orbital, which in so small a cell gains up to 0.18 eV too much by exchange with itself, so it may be bound that much less.", "HSE06 often makes so wide a gap too narrow, by a few tenths of an eV or, in the widest, by over 2 eV, so levels may lie further from one edge or both than is given, and one just inside the true gap may be missed."]}, "run_times": {"this_property": ["Our DFT code, r²SCAN single point (2 atoms, 7×7×7 k-mesh): 4 s on 4 vCPUs (Intel Xeon).", "Our DFT code, HSE06 single point (2 atoms, 6×6×6 k-mesh): 2 s on 16 vCPUs (Intel Xeon).", "Our DFT code, r²SCAN single point with band energies (2 atoms, 9×9×9 k-mesh, bands at 4 k-points): 4 s on 4 vCPUs (Intel Xeon).", "Our DFT code, r²SCAN DFPT Γ-point phonons, permittivity and Born charges with their ground state (2 atoms, 7×7×7 k-mesh, 7×7×7 k-mesh for the density and further k-points of its own for the field's response): 7 s on 4 vCPUs (Intel Xeon).", "pydefect, finite-size charge corrections, 21 runs: 2 to 3 s each on 4 vCPUs, summing to 52 s.", "Its runs, timed or not, include those on the perfect crystal, and the semilocal search for the defect's structures."]}}